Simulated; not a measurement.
{"fragment": "MoBr4", "formula": "MoBr4", "covered_by": "CH3*, 8 in the cell, or 7.1 a nm²", "face": "Mo(110)", "about": "Part of a network of reactions for the thermal atomic layer deposition of Mo on itself. The slab was cut from the crystal at rev-vdW-DF2's lattice (a = 3.149 Å), and is 6.7 Å thick, with its lowest 50% of atoms held. In rev-vdW-DF2's tests of this slab with Cl, CO and an adatom, a finer k-mesh than the energies' moved an energy of adsorption by up to 0.03 eV (1.5%), a wider cell (where the site was the same) by 0.02 eV (0.8%), and more held layers by 0.02 eV (0.9%), where the percentages are of those energies' mean size. ", "method": "Plane-wave PAW DFT in our DFT code. rev-vdW-DF2 made the structures and vibrations, from starts that learned potentials proposed, and r²SCAN+rVV10, optB88-vdW and RPBE are single points on those structures. optB88-vdW is close kin to rev-vdW-DF2, so their agreement shows little. RPBE has no dispersion, so it binds large fragments too weakly, to the slab and to each other. A star marks what is adsorbed. Energies are electronic, with no zero-point energy unless they say so. PET-MAD ran with D3 dispersion. The slab is Mo64, with its lowest 32 atoms held, in a cell of 1.12 nm² by 27.5 Å, with a dipole correction. Its k-mesh is 2×2 shifted for structures and 3×3 for energies, which are extrapolated from a Gaussian smearing of 0.2 eV. Each energy had a search for lower electronic states. rev-vdW-DF2's also tested for a magnet, and the other methods have spin only where it found one. In a bond or a structure the slab's atoms are marked (s) and the layer's (l), and z is from the slab's highest atom under the layer alone. Atoms count as bonded within 1.22 times the sum of their covalent radii plus 0.1 Å, and hollows of different stacking aren't told apart. Wavenumbers are with the slab held still, so by the reduced mass the stretch of a bond to one of its atoms is too low, by up to about half where that atom is much the lighter. The layer is held still too, so the stretch of a heavy atom's bond to one of its light atoms can be several times too low. The layer's copies are spectators, and whatever the equation names is added to them. Every structure has that same count, which stay whole on the slab but are arranged anew, and its energy is taken against the layer alone, as its own search arranged it, which needn't be the lowest way. What is added can squeeze the spectators into the rest of a small cell, which can cost more than on a wide face at this coverage. Only a metal atom that is added, bare or in a complex, may bond to spectators, and not if one of its ligands is their like. Any other bond to one counts as another species, and so as another step. Whether such a layer would form, or last at a process's temperature, isn't tested here.", "the_layer_alone_in_rev-vdW-DF2": {"copies_by_their_bonds": {"C to 2 Mo; H to 1 Mo": 3, "C to 3 Mo": 3, "C to 2 Mo": 2}}, "known_errors": ["Against 9 binding energies of H, O and small molecules on Ru, Rh and Ir, derived from measurements, the mean absolute error was 0.33 eV (29% of the mean size) in rev-vdW-DF2, 0.49 (43%) in r²SCAN+rVV10, 0.33 (29%) in optB88-vdW and 0.29 (25%) in RPBE. In rev-vdW-DF2, all of them were too strong. RPBE's error is mostly that of NH₃ and two alkanes, which it binds too weakly or not at all. In rev-vdW-DF2, 7 differences between them of over 0.2 eV (0.61 on average) were 25% off, and 100% had the right sign. So rev-vdW-DF2 missed our pass mark (0.2 eV and 25%, with differences under 50% off and 85% right in sign). Trends between faces are barely tested. No measured case had a halogen, a precursor or a large ligand, or was on Mo or a compound.", "In all 26 whole reactions that were checked against tabulated enthalpies (of metal halides, carbonyls and RuO₄), all four methods put the way from the gaseous precursor to the film too far uphill, by a mean 1.6 to 1.9 eV a molecule (47% to 57% of the mean size). Their spread doesn't show this error, and how it's shared among the steps is unknown.", "That check is of clean faces. Among spectators only two values were checked, water's binding among O on Ru and CO's barrier to burning among O on Rh (with 0.44 of a layer, against the measured 0.5), and the mean absolute error was 0.18 eV (20% of the mean size) in rev-vdW-DF2, 0.33 (37%) in r²SCAN+rVV10, 0.18 (21%) in optB88-vdW and 0.27 (30%) in RPBE. These are too few for a pass.", "A lower arrangement may exist. A fragment that is no step's reactant has seldom had such a start.", "Of 161 random states and tops on covered faces, a search twice as long from another seed found one lower by over 0.1 eV for 29 (18%), by 1.12 eV at most, and only a higher one for 25. It found one for 1 of the 2 that had none.", "In 14 random cases with no spin in the narrower cells, VASP's r²SCAN+rVV10 gave the saddles' heights over their two ends within 0.008 eV of this program's on average (1.0% of their mean size), and 0.04 eV at worst."], "search": "The learned potential PET-MAD relaxed 56 starts, and then 32 changes to the lowest. The starts brought the free molecule down onto the layer or into a hole in it, or took its poses from the clean face, so a lower form may lie behind a barrier. One more had DFT's state on the clean face, held while the spectators settled. Some were set aside, as it broke up (3 starts). Another learned potential relaxed the lowest again. DFT relaxed 7 of the proposed structures.", "reaction": "MoBr4(g) → MoBr4*", "its_energy_eV": {"covered": {"rev-vdW-DF2": -1.65, "r²SCAN+rVV10": -1.76, "optB88-vdW": -1.37, "RPBE": 1.4, "range": "3.16 eV, 205% of their mean size (0.39 eV without RPBE)", "signs": "differ, but only by RPBE's"}, "clean": {"rev-vdW-DF2": -6.38, "r²SCAN+rVV10": -6.63, "optB88-vdW": -6.23, "RPBE": -4.08}}, "rise_from_the_clean_face_eV": {"rev-vdW-DF2": 4.73, "r²SCAN+rVV10": 4.87, "optB88-vdW": 4.86, "RPBE": 5.48, "range": "0.75 eV, 15% of their mean size (0.14 eV without RPBE)", "signs": "agree"}, "entrance": "PET-MAD pressed the molecule through the layer onto the slab and lifted it off in several ways, and DFT relaxed only the highest point of the lowest one or two, with the height of its centre held and springs that keep its bonds from stretching far, which can raise it. A point whose layer then moved by over 0.8 Å is passed over, so the easiest way in may be lower. It lay 3.7 Å from the slab, and at -0.27 eV against the free molecule in rev-vdW-DF2. So no clear barrier over the gas was seen, but the potential may hide one further in. The layer moved by up to 0.6 Å in that relaxation, so a point further in may lie higher.", "in_rev-vdW-DF2": {"bonded": "Mo to 4 Mo; Br to 2 Mo; Br to 1 Mo (×2); Mo to a spectator's C", "bonded_on_the_clean_face": "Mo to 3 Mo; Br to 3 Mo (×3); Br to 2 Mo", "bonds_to_the_slab_Å": {"Mo1–Mo(s)": [2.61, 2.7, 2.99, 3.13], "Br3–Mo(s)": [2.73, 2.77], "Br4–Mo(s)": [2.62], "Br5–Mo(s)": [2.65]}, "own_bonds_Å": {"Mo1–Br2": 2.65, "Mo1–Br3": 2.66, "Mo1–Br4": 2.6, "Mo1–Br5": 2.56}, "bader_charge_e": -1.02, "bader_charges_e": {"Mo1": 0.93, "Br2": -0.54, "Br3": -0.48, "Br4": -0.48, "Br5": -0.45}, "work_function_eV": {"the_layer_alone": 3.7, "with_it": 5.03}, "wavenumbers_cm-1": "51 61 84 89 104 112 119 129 141 150 151 168 226 238 253", "to_the_nearest_spectators_Å": ["Mo1–C(l) 2.12", "Br3–H(l) 2.43", "Br5–H(l) 2.45"], "structure_Å": "Mo1 0.00 0.00 2.05; Br2 -0.12 -0.18 4.69; Br3 -2.02 -1.72 2.21; Br4 -1.82 1.81 2.52; Br5 1.63 -1.94 2.45; Mo(s) 1.95 -1.21 -0.08; Mo(s) 1.13 1.39 0.04; Mo(s) -0.75 -1.20 -0.14; Mo(s) -1.54 1.45 -0.06; Mo(s) -3.43 -1.08 -0.08; C(l) 1.75 1.12 2.43; H(l) -2.62 -4.03 1.79; H(l) 1.96 -4.28 1.81"}, "doubts": ["Some of these results are doubtful; see the notes after them."], "notes_on_the_results": {"doubts": ["In rev-vdW-DF2 4 of 6 starts of MoBr4* on the clean face didn't stay as they were. The lowest of those became Mo* + 4 Br*, 1.16 eV below the given state, which may be short-lived.", "On PET-MAD 110 of 112 starts of MoBr4* on the clean face broke up, so it may split as it lands. Its state is only the lowest that stayed whole."]}, "run_times": ["a search for a fragment's layers with the learned potential PET-MAD (128 atoms): 2,259 s on 16 vCPUs (AMD EPYC).", "anneals by molecular dynamics, and relaxations with a learned potential, and not DFT (96 atoms): 105 s on one shared H100.", "relaxations with a learned potential, and not DFT, 2 runs (96 to 101 atoms): 1 to 2 s each on one shared H100.", "rev-vdW-DF2 relaxation of a slab in our DFT code, 11 runs (96 to 101 atoms): 73 to 680 s each on 16 vCPUs (AMD EPYC, Intel Xeon).", "rev-vdW-DF2 single point on a slab in our DFT code, with a search for lower electronic states, 5 runs (96 to 101 atoms): 129 to 457 s each on 16 vCPUs (AMD EPYC, Intel Xeon).", "a search for a fragment's poses with the learned potential PET-MAD (69 atoms): 486 s on 16 vCPUs (AMD EPYC).", "a search for a fragment's poses among spectators with the learned potential PET-MAD (101 atoms): 1,162 s on 16 vCPUs (Intel Xeon).", "a search for spectators' places around a held fragment with the learned potential PET-MAD (101 atoms): 117 s on 16 vCPUs (AMD EPYC).", "r²SCAN+rVV10 single point on a slab in our DFT code, with a search for lower electronic states, 2 runs (96 to 101 atoms): 208 to 362 s each on 16 vCPUs (AMD EPYC, Intel Xeon).", "optB88-vdW single point on a slab in our DFT code, with a search for lower electronic states, 2 runs (96 to 101 atoms): 65 to 196 s each on 16 vCPUs (AMD EPYC, Intel Xeon).", "RPBE single point on a slab in our DFT code, with a search for lower electronic states, 2 runs (96 to 101 atoms): 56 to 137 s each on 16 vCPUs (AMD EPYC, Intel Xeon).", "rev-vdW-DF2 force constants of an adsorbate by finite differences in our DFT code (101 atoms): 431 s on 16 vCPUs (AMD EPYC).", "rev-vdW-DF2 relaxation with a molecule's height held in our DFT code, with the learned potential PET-MAD choosing the steps, 2 runs (101 atoms): 419 to 742 s each on 16 vCPUs (AMD EPYC, Intel Xeon).", "rev-vdW-DF2 single point on a slab in our DFT code, with a search for lower electronic states (101 atoms): 288 s on 32 vCPUs (Intel Xeon).", "r²SCAN+rVV10 single point on a slab in our DFT code, with a search for lower electronic states (101 atoms): 315 s on 32 vCPUs (Intel Xeon).", "optB88-vdW single point on a slab in our DFT code, with a search for lower electronic states (101 atoms): 172 s on 32 vCPUs (AMD EPYC).", "RPBE single point on a slab in our DFT code, with a search for lower electronic states (101 atoms): 129 s on 32 vCPUs (AMD EPYC)."]}